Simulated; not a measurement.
{"formula": "Rh3Sb", "space_group": "I4/mmm", "property": "relaxed structure and formation energy", "method": {"name": "r²SCAN", "program": "dft", "known_error": "On compounds other than oxides and halides in our tests, it missed measured formation enthalpies by 0.06 eV per atom and volumes by 1.6% on average. Its competing phases and elements may have used any of our builds. Put on one zero, their energies agreed within 0.13 meV per atom in nine of ten, but about one magnetic run in fifty ended in another state."}, "notes": ["A learned potential took the relaxation's first steps, and DFT finished it. No distortion of lower symmetry was looked for, except any that an order of spins or orbitals brings, so the crystal may be unstable against one.", "The values with spin–orbit coupling rest on a further run, with no atom moved and the spins started along c. All the others leave it out.", "The hull is built from a list of measured and predicted phases of these elements, in the same method. Most of those were relaxed by a learned potential and then loosely by DFT, which in a few left the potential's cell as it was.", "In our tests the cohesive energies of 22 transition metals missed by 0.4 eV per atom on average, and a compound carries its elements' errors in proportion.", "The states at the Fermi level are averaged over about 0.1 eV.", "A label such as Rh1 counts that element's sites, in the structure's order.", "The formation energy is relative to fcc Rh and rhombohedral Sb.", "The magnetic orders were compared without spin–orbit coupling, which is strong on Rh, and can change which is lowest.", "r²SCAN can give a metal moments that are too large, or that the real one lacks, and can choose the wrong order."], "structure": {"cell": {"a": 4.027, "c": 7.509}, "sites": [["Rh", "2a", 0, 0, 0], ["Rh", "4d", 0, 0.5, 0.25], ["Sb", "2b", 0, 0, 0.5]], "relaxed_in": "r²SCAN", "before_relaxation": {"source": "a calculated one from the Alexandria database", "space_group": "I4/mmm", "cell": {"a": 4.035, "c": 7.642}, "sites": [["Rh", "2a", 0, 0, 0], ["Rh", "4d", 0, 0.5, 0.25], ["Sb", "2b", 0, 0, 0.5]]}}, "values": {"formation_energy_eV_per_atom": -0.221, "energy_above_hull_meV_per_atom": 59, "cohesive_energy_eV_per_atom": 4.94, "band_gap_eV": 0.0, "states_at_fermi_level_per_eV_per_atom": 0.57, "unenhanced_sommerfeld_coefficient_mJ_per_K2_per_mol_of_atoms": 1.34, "density_g_per_cm3": 11.74, "volume_Å3_per_atom": 15.22, "magnetic_order": "ferromagnetic", "kind_of_order_is_decided_in_this_method": true, "net_moment_μB_per_formula_unit": 1.56, "formation_energy_with_spin_orbit_eV_per_atom": -0.215, "band_gap_with_spin_orbit_eV": 0.0, "states_at_fermi_level_with_spin_orbit_per_eV_per_atom": 0.6, "dimensions_of_bonding": 3, "is_polar": false, "nearest_neighbours_Å": {"Rh–Rh": 2.75, "Rh–Sb": 2.75}, "neighbours": {"Rh1": "8 Rh at 2.75 Å and 4 Sb at 2.85 Å [cuboctahedron]", "Rh2": "8 Rh (4 at 2.75 and 4 at 2.85 Å) and 4 Sb at 2.75 Å [cuboctahedron]", "Sb": "12 Rh (8 at 2.75 and 4 at 2.85 Å) [cuboctahedron]"}, "lowest_mixture_of_other_formulas": [{"formula": "Rh3Sb2", "space_group": "Cmcm", "share_of_atoms": 0.625, "formation_energy_eV_per_atom": -0.449, "structure_is_from": "our own calculations"}, {"formula": "Rh", "share_of_atoms": 0.375}], "energy_above_that_mixture_meV_per_atom": 59}, "notes_on_the_results": {"notes": ["Another structure of this formula, one from the Materials Project in space group Pm-3m, lies 50 meV per atom below the crystal. That structure has a formation energy of −0.271 eV per atom and 15.1 Å³ per atom, and is listed with 4 atoms in its primitive cell. On its own mesh of k-points, that structure's gap is zero in r²SCAN."]}, "run_times": {"relaxation_and_ground_state": ["The learned potential PET-MAD, first guess at the structure, which DFT may not use (4 atoms): 13 s on 4 vCPUs (AMD EPYC).", "r²SCAN single point, 12 runs: from 6 s (4 atoms, 147 k-points, spin-polarised) to 41 s (8 atoms, 288 k-points, spin-polarised, light settings) on 4 vCPUs (Intel Xeon), summing to 4.3 min.", "r²SCAN single point, 2 runs (spin-polarised): 22 s (16 atoms, 180 k-points, light settings) and 44 s (8 atoms, 1,728 k-points) on 16 vCPUs (Intel Xeon).", "r²SCAN relaxation (4 atoms, 600 k-points, spin-polarised, 6 steps): 27 s on 4 vCPUs (Intel Xeon).", "r²SCAN relaxation, 3 runs (spin-polarised): from 21 s (4 atoms, 3,456 k-points, 4 steps) to 62 s (8 atoms, 1,728 k-points, 4 steps) on 16 vCPUs (Intel Xeon), summing to 1.9 min.", "r²SCAN single point with band energies (4 atoms, 3,456 k-points, bands at 301 k-points, spin-polarised): 10 s on 16 vCPUs (Intel Xeon).", "r²SCAN single point with density of states (4 atoms, 14×14×14 k-mesh, spin-polarised): 7 s on 16 vCPUs (AMD EPYC).", "r²SCAN+SOC single point with density of states (4 atoms, 14×14×14 k-mesh): 33 s on 16 vCPUs (Intel Xeon).", "Together these used 82 vCPU-minutes."]}}